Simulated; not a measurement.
{"conductor": "CoSi2 (fluorite)", "boundary": "Σ11 (113)[1-10] symmetric tilt boundary", "disorientation_deg": 50.5, "guest": "Sn in place of Si", "series": ["The resistance that guests add to the Σ11 (113)[1-10] symmetric tilt boundary of CoSi2 (fluorite)", "The resistance that Sn adds to conductors' grain boundaries"], "method": "Landauer transmission at zero bias between two semi-infinite perfect crystals, from plane-wave PAW DFT in our DFT code, in r²SCAN, PBEsol and LAK (the meta-GGA of Lebeda, Aschebrock and Kümmel), all on one structure. The junction's potential comes from a slab of 181 atoms, with about 15 Å or more of each crystal, k-points that span 38 Å or more, a Gaussian smearing of 0.1 eV and no search for lower electronic states. Each crystal's potential comes from a bulk run of its own. The plane waves fade out smoothly around 510 eV in r²SCAN, 390 eV in PBEsol and 570 eV in LAK. The conductance per area, G, is averaged over the electrons' energies at 300 K, with the atoms at rest, and is summed over 414 inequivalent k-points in r²SCAN, which the program refined. With G₁ and G₂ the perfect crystals' ballistic conductances, the specific resistance is 1/G − (1/G₁ + 1/G₂)/2, a formula that takes the arriving electrons' directions to be randomised. 1 fΩ m² is 10⁻¹⁵ Ω m². Those sizes and methods are of the cell with 2.13 guests per nm². The clean boundary has the same cutoffs, in its own repeat.", "structure_found_by": "The clean boundary is flat, ordered and at 0 K. 2,272 trials on interatomic potentials, ranked by the learned potential PET-MAD, proposed its forms, at the crystal's own composition. r²SCAN relaxed the best in a periodic bicrystal, whose boundaries are about 12 Å apart, and this is the lowest that ended soundly, or the simplest that ties with it. It was then set between two perfect crystals at r²SCAN's lattice, which were held at the offset of that bicrystal's grains, and r²SCAN relaxed the 18 Å between them again, in a slab with about 7 Å or more of each. At 1.07 guests per nm², a learned potential proposed the guest's sites, r²SCAN relaxed 10 of them, and the lowest sound one was taken. Each denser cell starts from that site in a smaller repeat, with no new search, so it needn't be the lowest form at its coverage, and whether it would form wasn't calculated. Every cell was relaxed as a bicrystal with guests at one of its two boundaries, whose grains could part and slide, and then between perfect crystals as the clean one was. The guests are an ordered array, and not a random one. The dilute guest had no moment over 0.1 μB, so no cell has spin.", "tests": "On 15 ordered grain boundaries in 11 conductors, 25 Å of each crystal in the slab changed the resistance by at most 0.5%. Relaxing a region about 10 Å thicker around each of those boundaries changed its resistance by at most 2%. As a second code, SIESTA with TBtrans repeated 200 of our smaller ordered boundaries in PBEsol, on the same structures and by the same formula. Of those, 95 had a guest, and 183 were drawn at random. It gave no result on 2 more. Our DFT code's whole resistance differed from SIESTA's by a median 1.3%, and by at most 20%. In seven null tests, in which the guest was the host's own atom in a shaken supercell, the resistance came within 1.5% of the clean boundary's, and our margin for a real change is twice that. Without the refined run, what the guests add in the main method moved by a median 0.2% of the clean boundary's resistance, and by at most 3%, in 51 cells of 19 cases. A null test at copper's coherent twin was then 3.6% off, so without that run the margin is 7% at a boundary that reflects under a tenth.", "lab_check": "We found no usable measurement of what a known amount of an impurity adds to a boundary's resistance. On elemental metals' clean boundaries this method missed its lab check, as in earlier studies, since real polycrystals resisted up to several times as much.", "the_dilute_site": {"about": "In r²SCAN, PBEsol and RPBE, on r²SCAN's structures, scaled to each method's lattice, at a fixed length and at 0 K. A negative energy favours the boundary over the guest's lowest such site in the bulk. In 20 tests, twice the area moved such an energy by about 0.04 eV on average (3 to 6% of the mean size), and by 0.2 eV at most. The lab check above isn't of these energies.", "sort": "in place of Si", "distance_from_the_boundary's_plane_A": 1.26, "segregation_energy_eV": {"r²SCAN": -0.94, "PBEsol": -0.88, "RPBE": -0.86}}, "by_coverage": [{"guests_per_nm2": 1.07, "guests'_spacing_along_their_rows_and_between_those_A": [8.4, 11.1], "doubts": ["Some of these results are doubtful; see the notes after them."], "results": {"r²SCAN": {"specific_resistance_fOhm_m2": 1.95, "conductance_per_fOhm_m2": 0.3125, "perfect_crystal's_ballistic_conductance_per_fOhm_m2": 0.802, "percent_of_channels_reflected": 61.0, "program's_estimate_of_the_k_sum's_error_in_the_conductance_percent": 0.6}, "PBEsol": {"specific_resistance_fOhm_m2": 1.86, "conductance_per_fOhm_m2": 0.3234, "perfect_crystal's_ballistic_conductance_per_fOhm_m2": 0.811, "percent_of_channels_reflected": 60.1, "program's_estimate_of_the_k_sum's_error_in_the_conductance_percent": 0.6}, "LAK": {"specific_resistance_fOhm_m2": 2.03, "conductance_per_fOhm_m2": 0.3042, "perfect_crystal's_ballistic_conductance_per_fOhm_m2": 0.794, "percent_of_channels_reflected": 61.7, "program's_estimate_of_the_k_sum's_error_in_the_conductance_percent": 0.6}}, "clean_boundary's_specific_resistance_fOhm_m2": {"r²SCAN": 1.99, "PBEsol": 1.87, "LAK": 2.06}, "added_resistance_fOhm_m2": {"r²SCAN": -0.03, "PBEsol": -0.01, "LAK": -0.03}, "added_as_percent_of_the_clean": {"r²SCAN": -2, "PBEsol": -1, "LAK": -2}, "agreement": "The change is within our margin of 3% in every method.", "in_r²SCAN": {"guest's_neighbours_within_1.25_times_its_shortest_bonds_A": {"Co": [2.52, 2.57, 2.58, 2.66], "Si": [2.7, 2.73, 2.75, 2.78, 2.93, 3.13]}, "widening_over_the_clean_boundary_A": 0.08, "grains'_slide_from_the_start_A": 0.03, "largest_change_in_a_distance_under_3.5_A_from_the_start_A": 0.03, "guest's_Bader_charge_e": "left out, as the program doubted its basins"}, "notes_on_the_results": {"doubts": ["In r²SCAN and PBEsol and LAK this cell or the clean one lacks the second, refined self-consistent run, so their difference is less sure."]}}, {"guests_per_nm2": 2.13, "guests'_spacing_along_their_rows_and_between_those_A": [6.5, 7.2], "doubts": ["Some of these results are doubtful; see the notes after them."], "results": {"r²SCAN": {"specific_resistance_fOhm_m2": 2.02, "conductance_per_fOhm_m2": 0.3065, "perfect_crystal's_ballistic_conductance_per_fOhm_m2": 0.802, "percent_of_channels_reflected": 61.8, "program's_estimate_of_the_k_sum's_error_in_the_conductance_percent": 0.6}, "PBEsol": {"specific_resistance_fOhm_m2": 1.92, "conductance_per_fOhm_m2": 0.3169, "perfect_crystal's_ballistic_conductance_per_fOhm_m2": 0.81, "percent_of_channels_reflected": 60.9, "program's_estimate_of_the_k_sum's_error_in_the_conductance_percent": 0.6}, "LAK": {"specific_resistance_fOhm_m2": 2.1, "conductance_per_fOhm_m2": 0.2976, "perfect_crystal's_ballistic_conductance_per_fOhm_m2": 0.796, "percent_of_channels_reflected": 62.6, "program's_estimate_of_the_k_sum's_error_in_the_conductance_percent": 0.6}}, "clean_boundary's_specific_resistance_fOhm_m2": {"r²SCAN": 1.99, "PBEsol": 1.87, "LAK": 2.06}, "added_resistance_fOhm_m2": {"r²SCAN": 0.03, "PBEsol": 0.05, "LAK": 0.04}, "added_as_percent_of_the_clean": {"r²SCAN": 2, "PBEsol": 3, "LAK": 2}, "agreement": "The change is within our margin of 3% in every method.", "in_r²SCAN": {"guest's_neighbours_within_1.25_times_its_shortest_bonds_A": {"Co": [2.54, 2.57, 2.59, 2.66], "Si": [2.71, 2.73, 2.77, 2.78, 2.95, 3.16]}, "widening_over_the_clean_boundary_A": 0.17, "grains'_slide_from_the_start_A": 0.1, "largest_change_in_a_distance_under_3.5_A_from_the_start_A": 0.14, "guest's_Bader_charge_e": "left out, as the program doubted its basins"}, "notes_on_the_results": {"doubts": ["In r²SCAN and PBEsol and LAK this cell or the clean one lacks the second, refined self-consistent run, so their difference is less sure."]}}], "the_boundary": {"about": "In r²SCAN, for the clean boundary in the periodic bicrystal. A bond joins unlike atoms within 2.88 Å. An atom is disturbed if its neighbours lie, as a root mean square, over a tenth of the shortest bond from their places in either grain.", "lattice_constants_A": [5.316, 5.316, 5.316], "energy_J_m2": 1.024, "excess_volume_A3_per_A2": 0.06, "repeat's_area_A2": 46.9, "the_boundary's_plane_is": "no mirror or glide plane", "disturbed_atoms_per_nm2": 44.8, "net_bonds_missing_per_nm2": -2.1, "shortest_distances_A": {"bicrystal": {"Co–Co": 2.54, "Co–Si": 2.19, "Si–Si": 2.24}, "bulk": {"Co–Co": 3.76, "Co–Si": 2.3, "Si–Si": 2.66}}}, "structure_at_2.13_guests_per_nm2": {"guest's_place_among_the_atoms_between_counted_from_0": 39, "repeat_in_the_plane_A": [[7.5173, 0.0, 0.0], [1.8793, 6.233, 0.0]], "lower_crystal": {"fills_the_heights_below_A": 2.803, "vectors_A": [[-3.7587, 0.0, 0.0], [1.8793, -6.233, 0.0], [1.8793, -2.8332, 1.6027]], "atoms_A": [["Co", 1.878, 0.63, 0.399], ["Si", 1.878, 1.764, 2.402], ["Si", 1.878, 4.03, 6.409]]}, "atoms_between_A": [["Si", 3.758, 3.46, 3.205], ["Si", 7.516, 3.463, 3.206], ["Co", 7.513, 1.194, 3.601], ["Co", 3.761, 1.192, 3.6], ["Si", 5.638, 5.159, 4.01], ["Si", 1.877, 5.162, 4.007], ["Si", 5.637, 0.631, 4.803], ["Si", 1.878, 0.617, 4.779], ["Co", 3.756, 4.591, 5.217], ["Co", 7.517, 4.598, 5.221], ["Si", 7.509, 2.329, 5.598], ["Si", 3.765, 2.324, 5.599], ["Si", 1.879, 4.033, 6.417], ["Si", 5.636, 4.039, 6.426], ["Co", 1.877, 1.736, 6.772], ["Co", 5.637, 1.753, 6.819], ["Si", 3.751, 5.716, 7.218], ["Si", 7.524, 5.719, 7.225], ["Si", 7.521, 1.191, 7.993], ["Si", 3.752, 1.195, 7.998], ["Co", 5.631, 5.184, 8.465], ["Co", 1.886, 5.159, 8.48], ["Si", 1.887, 2.861, 8.698], ["Si", 5.628, 2.907, 8.775], ["Si", 7.452, 4.638, 9.654], ["Si", 3.831, 4.608, 9.684], ["Co", 7.543, 2.374, 10.02], ["Co", 3.732, 2.306, 10.059], ["Si", 7.499, 0.084, 10.426], ["Si", 5.653, 6.202, 10.511], ["Co", 1.877, 3.985, 10.774], ["Si", 1.865, 1.575, 10.991], ["Si", 5.655, 1.745, 11.004], ["Co", 7.671, 5.665, 11.837], ["Co", 3.574, 5.613, 11.907], ["Si", 3.594, 3.228, 12.205], ["Si", 7.653, 3.262, 12.205], ["Si", 5.673, 1.499, 13.244], ["Si", 1.825, 1.416, 13.274], ["Sn", 5.654, 5.778, 13.433], ["Si", 1.848, 5.993, 13.651], ["Co", 3.736, 2.084, 14.214], ["Co", 7.521, 2.116, 14.252], ["Si", 3.722, 4.248, 14.727], ["Si", 7.531, 4.256, 14.778], ["Si", 5.612, 2.599, 15.517], ["Si", 1.884, 2.619, 15.523], ["Co", 1.874, 4.948, 15.736], ["Co", 5.621, 4.878, 15.813], ["Si", 7.506, 0.952, 16.266], ["Si", 3.747, 0.931, 16.272], ["Si", 7.504, 5.474, 17.064], ["Si", 3.748, 5.482, 17.06], ["Co", 5.626, 1.491, 17.481], ["Co", 1.868, 1.511, 17.481], ["Si", 1.869, 3.802, 17.828], ["Si", 5.625, 3.778, 17.85], ["Si", 7.505, 2.072, 18.674], ["Si", 3.748, 2.073, 18.672], ["Co", 3.743, 4.344, 19.046], ["Co", 7.51, 4.341, 19.05], ["Si", 5.627, 0.374, 19.485], ["Si", 1.867, 0.378, 19.479], ["Si", 5.625, 4.911, 20.256], ["Si", 1.869, 4.913, 20.26], ["Co", 7.506, 0.944, 20.676], ["Co", 3.747, 0.943, 20.674], ["Si", 3.747, 3.215, 21.065], ["Si", 7.506, 3.214, 21.066]], "upper_crystal": {"fills_the_heights_above_A": 21.468, "vectors_A": [[3.7587, 0.0, 0.0], [-1.8793, 6.233, 0.0], [-1.8793, 2.8332, 1.6027]], "atoms_A": [["Co", 7.506, 5.484, 12.653], ["Si", 7.506, 4.351, 14.656], ["Si", 7.506, 2.085, 18.663]]}}, "run_times": ["r²SCAN relaxation between two leads, in our DFT code (121 atoms): 16 s on one H200.", "r²SCAN relaxation of a bicrystal and its third vector, in our DFT code, 2 runs (90 to 180 atoms): 47 to 109 s each on 32 vCPUs (AMD EPYC).", "r²SCAN relaxation of a bicrystal and its third vector, in our DFT code, 2 runs (90 to 180 atoms): 11 to 14 s each on one H200.", "r²SCAN relaxation between two leads, in our DFT code, 2 runs (121 to 242 atoms): 244 to 630 s each on 32 vCPUs (Intel Xeon).", "r²SCAN transmission in our DFT code, 2 runs (181 to 362 atoms): 122 to 394 s each on one H100.", "PBEsol transmission in our DFT code, 2 runs (181 to 362 atoms): 104 to 327 s each on one H100.", "LAK transmission in our DFT code, 2 runs (181 to 362 atoms): 146 to 438 s each on one H100.", "r²SCAN transmission in our DFT code (181 atoms): 1,387 s on 32 vCPUs (AMD EPYC).", "PBEsol transmission in our DFT code (181 atoms): 5,811 s on 32 vCPUs (Intel Xeon).", "LAK transmission in our DFT code (181 atoms): 3,809 s on 32 vCPUs (AMD EPYC)."]}